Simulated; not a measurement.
{"formula": "CdTcO4Cl", "space_group": "C2/m", "property": "band gap", "method": {"name": "HSE06, without phonons or spin–orbit coupling, but for the values that name the coupling", "program": "dft", "known_error": "In our tests on 25 oxides of early transition metals to which it gave 2 to 4 eV, HSE06 missed the measured gap, mostly an edge of absorption, by 0.4 eV on average, and was usually too wide."}, "notes": ["HSE06's band edges were sought on its k-mesh, at points where the ground state's bands lie at or near their edges, and where its own levels pointed to a narrower gap. So a place that symmetry doesn't fix is usually taken from those bands, and is only rough.", "Coordinates of k are in the reciprocal axes of the conventional cell."], "structure": {"cell": {"a": 9.101, "b": 7.322, "c": 9.795, "beta": 119.74}, "sites": [["Cd", "4i", 0.1589, 0, 0.2004], ["Tc", "4i", 0.353, 0, 0.6558], ["O", "4i", 0.2035, 0, 0.4597], ["O", "4i", 0.4499, 0, 0.3264], ["O", "8j", 0.1725, 0.3101, 0.2567], ["Cl", "4i", 0.1597, 0, 0.9422]], "relaxed_in": "r²SCAN", "starting_structure": "a calculated one from the Alexandria database"}, "values": {"band_gap_eV": 3.52, "gap_type": "indirect, but nearly direct", "valence_top_at": "zone-boundary point k = (1, 0, −0.5)", "conduction_bottom_at": "near k = (0.7, 0, −0.15)", "least_direct_gap_eV": 3.54, "least_direct_gap_at": "zone-boundary point k = (1, 0, −0.5)", "band_gap_with_spin_orbit_eV": 3.52}, "ground_state": {"method": "r²SCAN", "program": "dft", "energy_above_hull_meV_per_atom": 10, "band_gap_eV": 2.66, "magnetic_order": "none"}, "notes_on_the_results": {"notes": ["At their nearest, the two edges' k-points lie 0.25 Å⁻¹ apart.", "Spin–orbit coupling doesn't change the gap in r²SCAN on this structure, and so is taken not to change HSE06's."]}, "run_times": {"this_property": ["HSE06 single point with band energies (14 atoms, 45 k-points, bands at 6 k-points): 28 s on 16 vCPUs (Intel Xeon).", "r²SCAN+SOC single point with band energies (14 atoms, 45 k-points, with a search for the band edges over many further k-points): 21 s on 16 vCPUs (Intel Xeon).", "Together these used 13 vCPU-minutes.", "Of these, the runs added for a study of the band edges with spin–orbit coupling (methods run: r²SCAN+SOC) used 5.6 vCPU-minutes.", "A calculation may also rest on runs that weren't added for it."]}}